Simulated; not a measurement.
{"step": "MoF5* + AlH3F* → MoHF5* + AlH2F*", "face": "Mo(110)", "about": "Part of a network of reactions for the thermal atomic layer deposition of Mo on itself. The slab was cut from the crystal at rev-vdW-DF2's lattice (a = 3.149 Å), and is 6.7 Å thick, with its lowest 50% of atoms held. In rev-vdW-DF2's tests of this slab with Cl, CO and an adatom, a finer k-mesh than the energies' moved an energy of adsorption by up to 0.03 eV (1.5%), a wider cell (where the site was the same) by 0.02 eV (0.8%), and more held layers by 0.02 eV (0.9%), where the percentages are of those energies' mean size. ", "method": "Plane-wave PAW DFT in our DFT code. rev-vdW-DF2 made the structures and vibrations, from starts that learned potentials proposed, and r²SCAN+rVV10, optB88-vdW and RPBE are single points on those structures. optB88-vdW is close kin to rev-vdW-DF2, so their agreement shows little, and RPBE has no dispersion, so it binds large fragments too weakly. A star marks what is adsorbed. Each fragment is alone in its cell on a clean face, where a film that grows is crowded and rough. Energies are electronic, with no zero-point energy unless they say so. The slab is Mo64, with its lowest 32 atoms held, in a cell of 1.12 nm² by 22.5 Å, with a dipole correction. Its k-mesh is 2×2 shifted for structures and 3×3 for energies, which are extrapolated from a Gaussian smearing of 0.2 eV. Each energy had a search for lower electronic states. rev-vdW-DF2's also tested for a magnet, and the other methods have spin only where it found one. Wavenumbers are with the slab held still, so by the reduced mass the stretch of a bond to one of its atoms is too low, by up to about half where that atom is much the lighter. Reactants and products are each at their lowest found, and apart, from runs that aren't among those timed here. For a metal complex that any cycle doses, a whole silane, H2, O2, O3 and N2O, that is only among the forms in which it lands from the gas. Atoms count as bonded within 1.22 times the sum of their covalent radii plus 0.1 Å, and hollows of different stacking aren't told apart.", "search": "The learned potential PET-MAD began 36 scans and 80 guesses with the bonds half made, and refined the lowest. Another learned potential climbed from 32 copies of the lowest tops. DFT tried 2 of the lowest paths, and a lower one may exist. Moves between sites and conformers are taken to be faster than the step. One calculator jumped between all these structures, which is the likely cause of any warning on its trajectory's energy.", "known_errors": ["Against 15 barriers of small molecules on Ru, Rh, Ir and NiAl, derived from measurements (three are those of functionals that match molecular beams, one of them RPBE), the mean absolute error was 0.41 eV (46% of the mean size) in rev-vdW-DF2, 0.50 (55%) in r²SCAN+rVV10, 0.35 (39%) in optB88-vdW and 0.16 (18%) in RPBE. On average rev-vdW-DF2 put the 7 from the gas 0.56 eV (77%) too low, the 5 splittings on the surface 0.29 eV (31%) too low and the 3 recombinations 0.28 eV (22%) too high. In rev-vdW-DF2, 29 differences between them of over 0.2 eV (0.87 on average) were 58% off, and 86% had the right sign. So rev-vdW-DF2 missed our pass mark (0.2 eV and 25%, with differences under 50% off and 85% right in sign). RPBE met it. Trends between faces are barely tested. No measured case had a halogen, a precursor or a large ligand, or was on Mo or a silicide.", "In all 26 whole reactions that were checked against tabulated enthalpies (of metal halides, carbonyls and RuO₄), all four methods put the way from the gaseous precursor to the film too far uphill, by a mean 1.6 to 1.9 eV a molecule (47% to 57% of the mean size). Their spread doesn't show this error, and how it's shared among the steps is unknown.", "A random 162 steps were searched again on PET-MAD alone, about three times as hard and from another seed. In rev-vdW-DF2 its top was over 0.1 eV lower (about 14% of a typical barrier) in 24, and that much higher in 11. Only 10 of the lower ones were converged saddles that lead to the products, and those were at most 0.5 eV lower.", "As a test of the program alone, VASP made r²SCAN+rVV10 single points on the same structures for 1099 steps of smaller fragments without spin. Its barriers differed from our DFT code's by a mean 0.004 eV (0.6% of their mean size), and by at most 0.03."], "outcome": "On the lowest proposed path DFT couldn't converge this step's saddle, so the barrier is only an estimate, which may be too high or too low. The top is no stationary point: DFT relaxed it with its reacting coordinates held where PET-MAD's path was highest, and with springs on any other bond within the adsorbate that was about to part. Its distances from the slab were held too, as a first relaxation slid away from that point or was otherwise unsound. ", "in_rev-vdW-DF2": {"apart": {"MoF5*": "Mo to 4 Mo; F to 1 Mo (×4)", "AlH2F*": "Al to 3 Mo; H to 1 Mo (×2)", "MoHF5*": "Mo to 4 Mo; F to 1 Mo (×4); H to 3 Mo"}, "at_the_top": {"bonds_to_the_slab_Å": {"Mo1–Mo(s)": [2.52, 2.65, 2.9], "F2–Mo(s)": [2.14, 2.17], "F3–Mo(s)": [2.11, 2.18], "F4–Mo(s)": [2.25], "F5–Mo(s)": [2.09, 2.51], "F6–Mo(s)": [2.25], "Al7–Mo(s)": [2.58, 2.6, 2.83, 3.16], "H9–Mo(s)": [1.88], "H10–Mo(s)": [1.83]}, "own_bonds_Å": {"Mo1–F2": 2.44, "Mo1–F3": 2.43, "Mo1–F4": 2.01, "Mo1–F5": 2.33, "Mo1–F6": 2.01, "Al7–F8": 1.65, "Al7–H9": 1.89, "Al7–H10": 1.85, "Mo1–H11": 1.7}, "bader_charge_e": -2.62, "bader_charges_e": {"Mo1": 1.32, "F2": -0.7, "F3": -0.7, "F4": -0.66, "F5": -0.7, "F6": -0.66, "Al7": 1.77, "F8": -0.87}, "work_function_eV": {"clean": 4.84, "with_it": 5.43}, "d_band_centre_of_the_bonded_atoms_when_clean_eV": -0.21, "largest_move_of_a_slab_atom_Å": 0.22, "wavenumbers_cm-1": "147i 44i 62 75 82 106 121 126 157 162 186 194 232 240 245 276 282 322 367 396 403 419 450 471 490 498 752 835 838 917 1354 1513 1851", "structure_Å": "Mo1 0.00 0.00 2.19; F2 -1.16 2.07 1.67; F3 -1.12 -2.12 1.80; F4 1.05 1.72 2.27; F5 2.28 -0.38 1.86; F6 -2.01 -0.04 2.30; Al7 1.13 -4.41 2.06; F8 1.23 -4.43 3.71; H9 2.89 -4.12 1.44; H10 1.12 -6.19 1.57; H11 0.60 -1.29 3.12; Mo(s) -1.59 -0.72 0.20; Mo(s) 1.21 -0.64 0.08; Mo(s) 0.38 2.02 0.15; Mo(s) -2.52 1.97 0.02; Mo(s) -0.55 -3.25 0.10; Mo(s) 3.96 -0.67 0.03; Mo(s) 0.24 -5.77 0.02; Mo(s) 2.10 -3.23 -0.02; Mo(s) 3.11 -5.73 -0.02"}}, "notes": ["AlH3F* has no energy, as it relaxed to AlF* + 3 H*."], "run_times": ["a search for a fragment's poses with the learned potential PET-MAD (70 atoms): 391 s on 16 vCPUs (AMD EPYC).", "a search for a step's saddles with the learned potential PET-MAD (75 atoms): 3,253 s on 16 vCPUs (Intel Xeon).", "rev-vdW-DF2 search for a saddle and its ends in our DFT code, with the learned potential PET-MAD choosing the steps (75 atoms): 1,776 s on 16 vCPUs (AMD EPYC).", "rev-vdW-DF2 relaxation of a slab in our DFT code (64 atoms): 29 s on 16 vCPUs (AMD EPYC).", "rev-vdW-DF2 single point on a slab in our DFT code, with a search for lower electronic states, 3 runs (64 to 75 atoms): 19 to 294 s each on 16 vCPUs (AMD EPYC).", "r²SCAN+rVV10 single point on a slab in our DFT code, with a search for lower electronic states, 2 runs (64 to 75 atoms): 123 to 245 s each on 16 vCPUs (AMD EPYC).", "optB88-vdW single point on a slab in our DFT code, with a search for lower electronic states, 2 runs (64 to 75 atoms): 37 to 61 s each on 16 vCPUs (AMD EPYC).", "RPBE single point on a slab in our DFT code, with a search for lower electronic states, 2 runs (64 to 75 atoms): 32 to 53 s each on 16 vCPUs (AMD EPYC, Intel Xeon).", "searches for saddles and their ends with a learned potential, and not DFT (75 atoms): 39 s on one shared H100.", "rev-vdW-DF2 relaxation of a held top in our DFT code, with the learned potential PET-MAD choosing the steps (75 atoms): 91 s on 16 vCPUs (Intel Xeon).", "rev-vdW-DF2 force constants of an adsorbate by finite differences in our DFT code, 2 runs (75 atoms): 998 to 1,208 s each on 16 vCPUs (Intel Xeon)."]}